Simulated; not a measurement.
{"formula": "Rb2YPuO6", "space_group": "Fm-3m", "property": "electric field gradients and quadrupole couplings", "method": {"name": "r²SCAN+U (U = 1 eV on Pu)", "program": "dft", "known_error": "In our tests on 74 crystals, none a known magnet or with a U, 83 quadrupole couplings lay typically 10% from the measured ones, but small ones can be far off, and in four salts with nearly degenerate d orbitals Fe's Mössbauer splittings were mostly 1.6 to 3 times too large."}, "notes": ["The gradients are for atoms at rest. Vzz is the tensor's principal value of largest size. A coupling is the size of eQVzz/h, for the isotope's tabulated quadrupole moment Q (Stone, IAEA, INDC(NDS)-0833, 2021).", "Spin–orbit coupling is left out, which can move the gradients at and beside Pu. In our tests it moved some heavy elements' by next to nothing, and Bi's in Bi₂Se₃ by over half.", "The gradients are those of the magnetic state, whose order, uneven filling of the orbitals or slight distortion can give a site a gradient or an asymmetry that the structure's symmetry forbids. Where it makes a site's atoms differ, the largest is given. An NQR line leaves out the hyperfine field of that order, which would split it.", "The remaining notes are on the crystal's structure and ground state.", "With spin–orbit coupling a gap in r²SCAN+U is usually too narrow, so it needn't be nearer the real one than the gap without.", "r²SCAN+U can choose the wrong magnetic order, or give one to a crystal that really has none."], "caution": "The crystal's structure or ground state is in some doubt; see the notes after the results.", "values": {"sites": {"Rb": {"Vzz_1e21_V_per_m2": 0.0}, "Y": {"Vzz_1e21_V_per_m2": 0.0}, "Pu": {"Vzz_1e21_V_per_m2": 0.0}, "O": {"Vzz_1e21_V_per_m2": 5.23, "asymmetry": 0.0, "Vzz_axis": "along ⟨100⟩ (towards a neighbouring Pu)", "isotope": "17O", "quadrupole_coupling_size_MHz": 3.24, "highest_NQR_line_MHz": 0.972}}}, "structure": {"cell": {"a": 8.567}, "sites": [["Rb", "8c", 0.25, 0.25, 0.25], ["Y", "4a", 0, 0, 0], ["Pu", "4b", 0.5, 0.5, 0.5], ["O", "24e", 0.2652, 0, 0]], "relaxed_in": "r²SCAN+U (U = 1 eV on Pu)", "starting_structure": "a calculated one from the Alexandria database"}, "ground_state": {"method": "r²SCAN+U", "program": "dft", "energy_above_hull_meV_per_atom": 12, "magnetic_order": "antiferromagnetic"}, "notes_on_the_results": {"notes": ["Among the atoms of O, Vzz lies along 3 different directions.", "By Löwdin's projections, O's p orbital along the axis of Vzz holds 1.50 electrons, and the two across it 1.66 each on average. These counts move charge from anions to cations, so they compare only between sites with like neighbours, and to about 0.03 electron. In our tests an imbalance of under 0.2 electron followed the gradient poorly.", "The remaining notes are on the crystal's structure and ground state.", "The ground state's moments on plutonium are the spins alone, without the orbital moments that spin–orbit coupling brings. The real moments on plutonium, and their order, may be quite different, or they may vanish.", "The electrons with a U may settle in several states, and this is the lowest that a search found in this cell."]}, "run_times": {"this_property": ["r²SCAN+U single point with electric field gradients (20 atoms, 108 k-points, spin-polarised): 23 s on 16 vCPUs (Intel Xeon).", "r²SCAN+U single point (20 atoms, 108 k-points, spin-polarised): 29 s on 16 vCPUs (Intel Xeon).", "Together these used 14 vCPU-minutes."]}}